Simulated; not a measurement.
{"material": "amorphous SiO₂/largely crystalline HfO₂ with an oxide layer of 50% In and 50% Ti", "family": "dipole layers between amorphous silica and largely crystalline hafnia", "design": {"dopant": "In", "codopant": "Ti", "share": 50}, "added_cations_1e14_per_cm2": {"In": 3.63, "Ti": 3.63}, "method": "Learned potentials made this structure. NEP89 quenched the two films, and PET-MAD relaxed them, and then, with every mass set to 25 u, melted the middle of the stack at 5000 K, held it at 3200 K for 4.5 ps, cooled it to 1400 K in 9 ps and then to 100 K, and relaxed it. r²SCAN at 500 eV (PAW, Γ point, dipole correction) then relaxed it for up to 12 steps, towards 0.12 eV/Å. Atoms tagged 0 stayed where the potentials put them, and those tagged 2 moved as one body. The undoped stacks' and crystalline oxides' values were calculated beforehand in the DFT code, with the same PAW files. A threshold shift is the vacuum step of a blank, which is the same stack with a layer of HfO₂, less this stack's.", "check_against_measurements": "This method missed its check: for six elements, differences between mean shifts were 0.32 V off, where 0.25 was allowed and predicting no change gives 0.44. That supports a large change's direction, and not its size. The other quantities are unchecked. No measured shift was compared for In. Measured with Ti alone, in other stacks: about +0.25 V for 1 nm of its oxide (Maeng et al., Applied Physics Letters 96, 082905, 2010).", "limits": "There is no silicon channel, gate metal or fixed charge, and the layer was put at the interface by hand. The potentials have no explicit long-range electrostatics. PET-MAD's energies favour large dipoles more than r²SCAN's do, so it probably exaggerates differences between layers. The slab's free faces can set its gap. The melt's height is fixed by an assumed volume for each oxide, which the added thickness mostly repeats.", "note": "This is one small glass. Its step scatters from glass to glass by 0.6 to 1.2 V, depending on the layer, so only the mean of many is a prediction. A state's shares are as the DFT code divides it among the atoms, and another division would give other shares.", "zero_of_the_shifts": "The blank only adds HfO₂ to HfO₂, which should shift nothing, yet its vacuum step lies 0.26 ± 0.05 V from that of the stack with no layer, for an unknown cause. So the zero of these shifts is unsure by about that much, and those from the blank were mostly more negative than the measured ones. This layer's mean shift is negative from the blank and positive from the stack with no layer, so the calculation doesn't show which way it moves a threshold.", "threshold_shift_of_all_cells_V": {"mean": -0.048, "standard_error": 0.059, "cells": 126, "mean_from_the_stack_with_no_layer": 0.223}, "r2SCAN": {"vacuum_step_hafnia_less_silica_eV": -1.745, "slab_gap_eV": 3.399, "highest_filled_state_shares": {"Si": 0.01, "O": 0.94, "Hf": 0.02, "Ti": 0.01, "In": 0.01}, "lowest_empty_state_shares": {"Si": 0.0, "O": 0.27, "Hf": 0.04, "Ti": 0.56, "In": 0.12}, "threshold_shift_V": 0.145, "largest_force_left_eV_per_angstrom": 0.085, "dopants": {"In": {"effective_coordination_number": 4.84, "oxygen_bond_angstrom": 2.114, "share_of_its_oxygens_on_Si": 0.33, "share_of_its_oxygens_on_Hf": 0.6}, "Ti": {"effective_coordination_number": 4.5, "oxygen_bond_angstrom": 1.889, "share_of_its_oxygens_on_Si": 0.28, "share_of_its_oxygens_on_Hf": 0.61}}, "Si_O_Si_bridges": 44, "oxygens_on_one_Si": 8, "O_O_bonds": 0}, "structure_from_the_learned_potentials": {"cell_angstrom": [10.5, 10.5, 29.0], "elements": "Si Si Si Si O Si O O O O O O O O Si O Si O O O O Si Si O Si O Si Si O Si O Si O O Si O O Si Si O Si O O O Si O Si O O O O O O O O Si O O O Si O O O O O O Si O O O Si O O O O Hf Hf Hf O O Hf O Hf O Hf O O Hf O O Hf Hf O O Hf Hf O O Hf Hf O O O O Hf O O Hf O Hf O O Hf O O O O O O O Hf O O O O Hf Hf O O O O O Hf Hf O O O O O O O O Hf Hf O Ti O O O In O In O O O O In O O In O O O Ti Ti Ti", "tags": "1011010101001010100110011001000000101001000111001101111100101101010111101222222221111221111221211111112211122121212122121112112122111222121222221111111111111111111111", "positions_angstrom": [[5.251, 8.542, 11.848], [0.029, 0.477, 6.372], [1.947, 0.83, 13.111], [1.321, 1.093, 10.062], [0.359, 4.674, 5.733], [5.933, 2.004, 11.797], [9.82, 3.483, 7.755], [7.005, 0.806, 11.593], [0.684, 6.24, 7.942], [6.778, 8.63, 11.306], [0.181, 1.954, 5.72], [3.672, 9.9, 8.024], [0.052, 7.273, 10.218], [10.15, 7.222, 5.744], [4.752, 3.893, 9.688], [7.643, 7.976, 5.822], [10.355, 5.956, 9.303], [6.54, 6.491, 7.62], [8.519, 3.264, 5.452], [4.35, 9.558, 10.882], [0.976, 8.76, 12.079], [5.299, 6.483, 8.632], [2.772, 0.63, 7.423], [2.946, 10.179, 13.654], [7.779, 9.904, 11.311], [7.267, 3.893, 7.674], [9.726, 9.904, 8.893], [3.564, 5.764, 11.874], [4.418, 3.445, 8.123], [9.18, 8.419, 6.248], [9.658, 9.838, 5.573], [4.358, 3.107, 6.553], [4.987, 6.878, 5.541], [2.139, 1.494, 8.651], [9.92, 3.478, 10.885], [1.559, 10.446, 6.58], [4.676, 6.988, 11.833], [0.732, 6.16, 6.312], [6.57, 6.749, 6.032], [5.086, 7.968, 9.179], [3.713, 6.039, 6.204], [9.44, 8.628, 7.867], [3.912, 6.239, 7.808], [5.39, 2.564, 10.354], [3.851, 8.991, 9.415], [2.129, 6.477, 11.688], [8.556, 4.02, 8.629], [9.779, 0.637, 7.817], [4.767, 1.543, 12.837], [9.653, 3.699, 12.43], [2.232, 6.563, 5.811], [0.18, 2.133, 10.44], [5.662, 5.251, 9.606], [8.919, 9.625, 12.412], [8.484, 3.319, 10.07], [10.345, 9.332, 13.088], [7.074, 5.351, 5.381], [8.817, 5.601, 8.952], [7.917, 2.791, 15.27], [9.993, 3.36, 6.144], [0.316, 4.679, 10.207], [2.139, 1.006, 11.484], [3.708, 4.437, 5.856], [0.6, 10.141, 9.738], [3.584, 1.677, 6.464], [2.251, 2.108, 14.113], [7.146, 3.866, 6.05], [3.669, 4.521, 10.793], [2.459, 8.244, 9.777], [8.463, 10.009, 9.859], [1.432, 7.735, 10.935], [5.812, 2.971, 5.819], [4.262, 9.826, 15.984], [0.767, 6.589, 23.566], [7.771, 6.589, 23.559], [4.27, 10.47, 22.088], [6.02, 2.635, 23.189], [7.77, 10.472, 22.09], [6.02, 4.105, 21.796], [9.522, 6.634, 21.603], [9.519, 2.634, 23.195], [6.024, 0.195, 17.97], [4.43, 9.353, 17.907], [9.604, 10.201, 18.13], [8.109, 8.899, 17.266], [6.021, 6.633, 21.603], [9.521, 4.106, 21.805], [4.382, 4.12, 18.276], [5.91, 5.531, 17.737], [5.912, 2.792, 17.957], [6.133, 6.497, 15.985], [7.77, 5.22, 22.086], [7.766, 3.782, 23.616], [0.844, 5.465, 19.984], [0.77, 5.222, 22.091], [6.919, 1.531, 16.496], [4.193, 2.726, 19.831], [0.669, 7.956, 19.631], [1.07, 4.249, 18.294], [2.454, 1.519, 19.453], [0.659, 2.654, 19.474], [7.741, 10.335, 15.993], [2.517, 1.386, 21.606], [2.519, 9.358, 21.805], [9.502, 1.267, 19.385], [0.852, 0.108, 19.932], [4.24, 6.96, 15.509], [0.768, 10.472, 22.092], [6.022, 1.382, 21.606], [6.156, 6.781, 19.392], [2.516, 6.637, 21.608], [9.298, 5.323, 15.026], [4.27, 5.221, 22.087], [9.793, 5.281, 17.929], [4.272, 6.587, 23.561], [2.727, 2.901, 17.893], [9.519, 9.357, 21.8], [4.271, 3.78, 23.614], [4.144, 0.164, 19.729], [6.021, 9.355, 21.799], [5.824, 1.457, 19.51], [7.706, 0.606, 20.027], [7.775, 5.522, 19.995], [0.769, 1.34, 23.566], [4.406, 5.428, 19.916], [9.49, 6.584, 19.48], [2.52, 2.634, 23.192], [5.295, 1.634, 15.316], [7.768, 9.031, 23.616], [0.767, 9.032, 23.617], [2.502, 8.453, 18.024], [4.44, 7.932, 19.536], [2.617, 6.953, 19.485], [2.519, 7.885, 23.193], [4.27, 9.029, 23.615], [0.77, 3.782, 23.619], [10.119, 8.008, 17.193], [7.77, 1.34, 23.565], [7.977, 7.913, 19.15], [4.269, 1.338, 23.561], [2.52, 4.107, 21.803], [9.519, 1.386, 21.609], [6.02, 7.883, 23.189], [9.519, 7.884, 23.189], [1.336, 6.275, 15.484], [3.046, 5.702, 15.176], [1.979, 0.44, 17.676], [3.578, 5.085, 13.385], [8.536, 2.275, 17.948], [2.011, 1.884, 16.121], [0.557, 3.289, 16.568], [9.072, 3.84, 16.579], [6.49, 3.328, 12.599], [6.381, 5.041, 14.674], [10.143, 8.234, 14.274], [3.849, 4.223, 15.944], [8.109, 4.157, 13.653], [5.371, 9.118, 13.37], [0.449, 0.286, 13.525], [4.943, 3.408, 14.176], [7.972, 7.361, 15.957], [2.658, 5.521, 18.044], [6.029, 8.099, 17.531], [10.08, 6.938, 15.53], [0.794, 9.276, 18.343], [4.584, 10.479, 14.315]]}, "structure_after_r2SCAN": {"cell_angstrom": [10.5, 10.5, 29.0], "elements": "Si Si Si Si O Si O O O O O O O O Si O Si O O O O Si Si O Si O Si Si O Si O Si O O Si O O Si Si O Si O O O Si O Si O O O O O O O O Si O O O Si O O O O O O Si O O O Si O O O O Hf Hf Hf O O Hf O Hf O Hf O O Hf O O Hf Hf O O Hf Hf O O Hf Hf O O O O Hf O O Hf O Hf O O Hf O O O O O O O Hf O O O O Hf Hf O O O O O Hf Hf O O O O O O O O Hf Hf O Ti O O O In O In O O O O In O O In O O O Ti Ti Ti", "tags": "1011010101001010100110011001000000101001000111001101111100101101010111101222222221111221111221211111112211122121212122121112112122111222121222221111111111111111111111", "positions_angstrom": [[5.301, 8.502, 11.784], [0.029, 0.477, 6.372], [2.059, 0.854, 12.961], [1.328, 1.059, 10.015], [0.359, 4.674, 5.733], [5.989, 1.965, 11.674], [9.82, 3.483, 7.755], [7.06, 0.758, 11.586], [0.684, 6.24, 7.942], [6.84, 8.573, 11.266], [0.181, 1.954, 5.72], [3.672, 9.9, 8.024], [0.063, 7.239, 10.231], [10.15, 7.222, 5.744], [4.789, 3.878, 9.665], [7.643, 7.976, 5.822], [10.363, 5.94, 9.29], [6.54, 6.491, 7.62], [8.519, 3.264, 5.452], [4.392, 9.54, 10.86], [1.045, 8.762, 12.039], [5.299, 6.483, 8.632], [2.772, 0.63, 7.423], [2.998, 10.184, 13.564], [7.829, 9.859, 11.309], [7.267, 3.893, 7.674], [9.726, 9.904, 8.893], [3.591, 5.745, 11.852], [4.418, 3.445, 8.123], [9.18, 8.419, 6.248], [9.658, 9.838, 5.573], [4.358, 3.107, 6.553], [4.987, 6.878, 5.541], [2.139, 1.494, 8.651], [9.98, 3.449, 10.829], [1.559, 10.446, 6.58], [4.708, 6.964, 11.77], [0.732, 6.16, 6.312], [6.57, 6.749, 6.032], [5.104, 7.975, 9.156], [3.713, 6.039, 6.204], [9.44, 8.628, 7.867], [3.912, 6.239, 7.808], [5.476, 2.526, 10.231], [3.864, 8.987, 9.399], [2.159, 6.442, 11.628], [8.556, 4.02, 8.629], [9.779, 0.637, 7.817], [4.774, 1.514, 12.643], [9.766, 3.711, 12.372], [2.232, 6.563, 5.811], [0.178, 2.064, 10.44], [5.678, 5.251, 9.6], [8.984, 9.579, 12.393], [8.514, 3.309, 10.065], [10.443, 9.39, 13.045], [7.074, 5.351, 5.381], [8.817, 5.601, 8.952], [8.058, 2.901, 14.961], [9.993, 3.36, 6.144], [0.364, 4.631, 10.119], [2.249, 0.978, 11.348], [3.708, 4.437, 5.856], [0.615, 10.104, 9.71], [3.584, 1.677, 6.464], [2.415, 2.171, 13.88], [7.146, 3.866, 6.05], [3.727, 4.467, 10.81], [2.48, 8.229, 9.749], [8.473, 10.011, 9.851], [1.46, 7.712, 10.906], [5.812, 2.971, 5.819], [4.428, 9.988, 15.803], [1.043, 6.646, 23.194], [8.046, 6.646, 23.187], [4.546, 10.527, 21.716], [6.295, 2.692, 22.817], [8.046, 10.529, 21.718], [6.296, 4.162, 21.424], [9.798, 6.691, 21.231], [9.795, 2.691, 22.823], [6.415, 0.152, 17.666], [4.657, 9.39, 17.658], [9.871, 10.27, 17.781], [8.242, 9.051, 17.035], [6.297, 6.69, 21.231], [9.796, 4.163, 21.433], [4.666, 4.136, 17.907], [6.188, 5.571, 17.396], [6.18, 2.8, 17.603], [6.323, 6.609, 15.69], [8.046, 5.277, 21.714], [8.042, 3.839, 23.244], [1.138, 5.54, 19.581], [1.046, 5.279, 21.719], [7.15, 1.559, 16.119], [4.468, 2.751, 19.468], [0.968, 8.042, 19.412], [1.312, 4.313, 17.921], [2.714, 1.596, 19.111], [0.918, 2.725, 19.124], [8.004, 10.379, 15.615], [2.792, 1.443, 21.234], [2.794, 9.415, 21.433], [9.771, 1.339, 19.026], [1.107, 0.171, 19.598], [4.374, 7.073, 15.396], [1.044, 10.529, 21.72], [6.297, 1.44, 21.234], [6.424, 6.824, 19.062], [2.792, 6.694, 21.236], [9.412, 5.435, 14.762], [4.546, 5.278, 21.715], [10.031, 5.333, 17.57], [4.547, 6.644, 23.189], [2.956, 2.955, 17.554], [9.795, 9.414, 21.428], [4.546, 3.837, 23.242], [4.421, 0.216, 19.351], [6.296, 9.412, 21.427], [6.124, 1.483, 19.144], [7.995, 0.65, 19.673], [8.057, 5.586, 19.612], [1.045, 1.397, 23.194], [4.612, 5.467, 19.54], [9.752, 6.721, 19.07], [2.795, 2.691, 22.82], [5.486, 1.68, 15.032], [8.044, 9.088, 23.244], [1.042, 9.089, 23.245], [2.732, 8.489, 17.719], [4.679, 7.968, 19.248], [2.88, 6.974, 19.129], [2.794, 7.942, 22.821], [4.546, 9.086, 23.243], [1.046, 3.84, 23.247], [10.242, 7.944, 17.175], [8.046, 1.397, 23.193], [8.158, 8.019, 18.921], [4.545, 1.395, 23.188], [2.796, 4.164, 21.43], [9.795, 1.442, 21.237], [6.296, 7.94, 22.817], [9.794, 7.941, 22.817], [1.449, 6.305, 15.379], [3.188, 5.79, 15.228], [2.179, 0.475, 17.391], [3.624, 5.121, 13.374], [8.783, 2.312, 17.603], [2.123, 1.846, 15.849], [0.758, 3.336, 16.22], [9.277, 3.886, 16.251], [6.534, 3.3, 12.45], [6.502, 5.226, 14.311], [10.337, 8.388, 14.311], [4.181, 4.271, 15.766], [8.147, 4.305, 13.382], [5.449, 9.079, 13.302], [0.538, 0.376, 13.382], [5.014, 3.475, 13.964], [8.162, 7.463, 15.77], [2.915, 5.596, 17.573], [6.23, 8.15, 17.245], [10.19, 6.961, 15.424], [1.034, 9.322, 18.096], [4.683, 10.54, 14.1]]}, "run_times": ["melt and quench of 2 cells with the learned potential PET-MAD, 64 runs (166 atoms): 2,006 to 6,057 s each on 4 vCPUs (AMD EPYC, Intel Xeon).", "r²SCAN relaxation, 127 runs (166 atoms): 87 to 971 s each on 16 vCPUs (AMD EPYC, Intel Xeon).", "HSE06 single point, 4 runs (166 atoms): 554 to 1,938 s each on 16 vCPUs (AMD EPYC, Intel Xeon)."]}